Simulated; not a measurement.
{"material": "amorphous SiO₂/largely crystalline HfO₂ with an oxide layer of 75% Sc and 25% Mg", "family": "dipole layers between amorphous silica and largely crystalline hafnia", "design": {"dopant": "Mg", "codopant": "Sc", "share": 75}, "added_cations_1e14_per_cm2": {"Mg": 1.81, "Sc": 5.44}, "method": "Learned potentials made this structure. NEP89 quenched the two films, and PET-MAD relaxed them, and then, with every mass set to 25 u, melted the middle of the stack at 5000 K, held it at 3200 K for 4.5 ps, cooled it to 1400 K in 9 ps and then to 100 K, and relaxed it. r²SCAN at 500 eV (PAW, Γ point, dipole correction) then relaxed it for up to 12 steps, towards 0.12 eV/Å. Atoms tagged 0 stayed where the potentials put them, and those tagged 2 moved as one body. The undoped stacks' and crystalline oxides' values were calculated beforehand in the DFT code, with the same PAW files. A threshold shift is the vacuum step of a blank, which is the same stack with a layer of HfO₂, less this stack's.", "check_against_measurements": "This method missed its check: for six elements, differences between mean shifts were 0.32 V off, where 0.25 was allowed and predicting no change gives 0.44. That supports a large change's direction, and not its size. The other quantities are unchecked. Measured with Sc alone, in other stacks: −0.05 V for a whole film of its oxide, with fixed charge taken out (Adachi et al., ECS Transactions 11(4), 157, 2007).", "limits": "There is no silicon channel, gate metal or fixed charge, and the layer was put at the interface by hand. The potentials have no explicit long-range electrostatics. PET-MAD's energies favour large dipoles more than r²SCAN's do, so it probably exaggerates differences between layers. The slab's free faces can set its gap. The melt's height is fixed by an assumed volume for each oxide, which the added thickness mostly repeats.", "note": "This is one small glass. Its step scatters from glass to glass by 0.6 to 1.2 V, depending on the layer, so only the mean of many is a prediction. A state's shares are as the DFT code divides it among the atoms, and another division would give other shares.", "zero_of_the_shifts": "The blank only adds HfO₂ to HfO₂, which should shift nothing, yet its vacuum step lies 0.26 ± 0.05 V from that of the stack with no layer, for an unknown cause. So the zero of these shifts is unsure by about that much, and those from the blank were mostly more negative than the measured ones. This layer's mean shift is negative from the blank and positive from the stack with no layer, so the calculation doesn't show which way it moves a threshold.", "threshold_shift_of_all_cells_V": {"mean": -0.183, "standard_error": 0.07, "cells": 128, "mean_from_the_stack_with_no_layer": 0.082}, "r2SCAN": {"vacuum_step_hafnia_less_silica_eV": -1.561, "slab_gap_eV": 4.403, "highest_filled_state_shares": {"O": 0.94, "Si": 0.01, "Hf": 0.02, "Mg": 0.0, "Sc": 0.03}, "lowest_empty_state_shares": {"O": 0.39, "Si": 0.0, "Hf": 0.6, "Mg": 0.0, "Sc": 0.01}, "threshold_shift_V": 0.827, "largest_force_left_eV_per_angstrom": 0.062, "dopants": {"Mg": {"effective_coordination_number": 4.81, "oxygen_bond_angstrom": 2.073, "share_of_its_oxygens_on_Si": 0.0, "share_of_its_oxygens_on_Hf": 1.0}, "Sc": {"effective_coordination_number": 4.66, "oxygen_bond_angstrom": 2.082, "share_of_its_oxygens_on_Si": 0.54, "share_of_its_oxygens_on_Hf": 0.58}}, "Si_O_Si_bridges": 43, "oxygens_on_one_Si": 11, "O_O_bonds": 0}, "structure_from_the_learned_potentials": {"cell_angstrom": [10.5, 10.5, 29.0], "elements": "O O Si O O O O O O O Si O O O Si Si O O Si Si O O Si Si O O Si O Si Si O Si Si Si Si Si O Si Si O Si O Si O O O O O Si O O O O O O Si O O O O O O O Si O O Si O O O O O O Hf Hf Hf O O O Hf O O O O O Hf O O O Hf Hf Hf O O O Hf O O O O O Hf O O O O O O O Hf O O O O Hf O Hf O O Hf Hf O O O Hf O O O O O Hf O Hf Hf Hf Hf O Hf O O O Hf O Hf O Mg Sc O Sc Sc O O O Mg O O Sc O O O Sc O Sc", "tags": "1010001011010010111101101000001110001111111110101111000010000010000101112211222121112211111212222121121221212212111112122111222222211112111222211111111111111111111", "positions_angstrom": [[8.4, 8.795, 10.261], [10.096, 2.97, 6.329], [2.107, 0.184, 11.503], [10.276, 7.886, 8.452], [8.275, 9.634, 7.809], [0.673, 5.413, 7.571], [8.576, 5.339, 10.334], [6.567, 9.819, 5.664], [1.247, 6.289, 9.992], [0.96, 0.818, 12.487], [7.968, 6.648, 6.678], [5.937, 8.923, 14.528], [10.433, 0.871, 7.874], [6.603, 4.826, 8.67], [6.356, 7.739, 13.484], [10.237, 1.318, 6.319], [4.315, 9.537, 17.953], [9.095, 4.688, 13.244], [8.01, 3.572, 12.485], [1.871, 5.097, 10.996], [8.426, 7.992, 5.822], [3.209, 1.328, 11.123], [7.304, 2.616, 15.32], [3.906, 7.888, 8.228], [3.184, 6.354, 11.412], [9.047, 0.356, 5.695], [1.273, 0.52, 8.705], [5.052, 3.951, 6.849], [8.095, 9.594, 6.196], [8.754, 8.41, 8.761], [6.758, 4.236, 11.64], [4.543, 7.161, 11.038], [3.095, 2.485, 9.95], [2.573, 0.771, 6.165], [4.541, 2.48, 7.299], [5.128, 10.182, 6.329], [2.72, 9.382, 12.249], [10.348, 0.012, 13.356], [8.899, 8.61, 11.786], [10.177, 7.685, 11.863], [6.934, 5.19, 10.263], [5.012, 7.822, 12.516], [0.258, 4.643, 13.672], [3.014, 3.986, 10.556], [1.32, 5.357, 12.611], [2.347, 10.496, 7.6], [7.712, 7.931, 12.67], [4.578, 6.407, 8.079], [9.577, 4.008, 10.288], [0.572, 4.062, 10.794], [5.91, 6.392, 10.623], [8.888, 2.902, 11.292], [7.896, 7.128, 8.247], [5.435, 1.147, 7.011], [3.135, 2.264, 6.503], [9.962, 4.317, 7.291], [9.118, 10.102, 12.391], [4.354, 2.448, 8.906], [2.32, 7.533, 7.989], [6.473, 6.124, 6.321], [8.878, 5.3, 6.568], [1.109, 0.936, 5.484], [4.196, 8.225, 9.824], [0.96, 6.769, 8.465], [9.624, 3.639, 8.738], [4.681, 8.892, 7.214], [5.628, 5.337, 7.472], [1.77, 2.03, 9.138], [3.78, 10.468, 5.405], [0.556, 9.123, 13.919], [0.235, 5.753, 14.901], [1.328, 10.176, 10.094], [5.765, 5.738, 21.584], [7.02, 2.236, 23.165], [3.255, 4.036, 17.951], [5.658, 2.158, 19.447], [8.488, 5.74, 21.771], [5.766, 2.237, 21.583], [5.728, 0.488, 23.54], [0.148, 9.236, 15.912], [5.726, 7.493, 23.54], [8.688, 3.288, 16.0], [9.73, 2.23, 17.926], [7.746, 5.741, 16.748], [0.473, 3.989, 23.532], [9.604, 7.489, 22.058], [4.912, 5.4, 17.815], [7.674, 6.208, 19.2], [1.827, 2.58, 17.413], [2.996, 0.67, 17.335], [8.599, 7.456, 17.928], [7.022, 9.235, 23.165], [4.57, 0.497, 20.05], [3.24, 2.239, 21.78], [5.768, 9.234, 21.582], [9.602, 3.989, 22.057], [0.474, 0.488, 23.533], [4.876, 7.451, 19.777], [8.49, 9.238, 21.772], [4.548, 3.948, 19.928], [1.819, 0.418, 19.037], [4.352, 7.491, 22.07], [9.777, 9.386, 17.885], [8.169, 7.487, 23.588], [2.914, 3.989, 23.592], [1.909, 7.747, 19.475], [5.726, 3.991, 23.541], [9.802, 3.973, 19.841], [8.167, 3.989, 23.584], [1.765, 9.238, 23.165], [6.994, 3.65, 18.95], [0.472, 7.488, 23.533], [4.356, 2.166, 17.876], [2.273, 5.868, 17.857], [5.885, 5.58, 19.506], [4.003, 10.424, 15.626], [0.673, 2.307, 19.372], [0.516, 5.733, 21.576], [2.52, 7.3, 14.039], [1.766, 5.736, 23.164], [7.021, 5.739, 23.165], [1.555, 8.091, 16.598], [6.898, 0.605, 19.038], [6.114, 3.65, 15.595], [9.603, 0.49, 22.059], [3.238, 9.241, 21.78], [2.913, 0.489, 23.595], [3.238, 5.74, 21.778], [0.512, 2.237, 21.578], [8.169, 0.487, 23.587], [4.354, 0.49, 22.071], [9.901, 0.534, 19.994], [8.677, 4.197, 18.011], [0.627, 9.284, 19.507], [5.691, 9.389, 19.409], [4.354, 3.991, 22.068], [1.853, 4.02, 19.525], [2.212, 6.309, 15.743], [1.29, 0.384, 16.306], [0.515, 9.234, 21.578], [8.486, 2.238, 21.771], [1.767, 2.238, 23.164], [2.912, 7.489, 23.593], [0.861, 5.906, 19.408], [9.051, 7.868, 15.881], [3.443, 7.616, 18.089], [5.922, 10.001, 16.243], [6.575, 6.368, 14.325], [3.798, 8.784, 14.388], [5.356, 5.437, 15.861], [9.825, 0.639, 14.764], [0.665, 3.237, 14.298], [6.96, 8.735, 17.867], [8.709, 0.543, 18.414], [7.016, 1.124, 15.95], [7.559, 2.586, 13.672], [8.589, 6.118, 15.026], [3.365, 4.639, 15.896], [9.84, 7.568, 19.832], [4.08, 7.294, 15.992], [1.55, 7.656, 12.383], [10.043, 5.775, 17.887], [0.188, 2.159, 15.89]]}, "structure_after_r2SCAN": {"cell_angstrom": [10.5, 10.5, 29.0], "elements": "O O Si O O O O O O O Si O O O Si Si O O Si Si O O Si Si O O Si O Si Si O Si Si Si Si Si O Si Si O Si O Si O O O O O Si O O O O O O Si O O O O O O O Si O O Si O O O O O O Hf Hf Hf O O O Hf O O O O O Hf O O O Hf Hf Hf O O O Hf O O O O O Hf O O O O O O O Hf O O O O Hf O Hf O O Hf Hf O O O Hf O O O O O Hf O Hf Hf Hf Hf O Hf O O O Hf O Hf O Mg Sc O Sc Sc O O O Mg O O Sc O O O Sc O Sc", "tags": "1010001011010010111101101000001110001111111110101111000010000010000101112211222121112211111212222121121221212212111112122111222222211112111222211111111111111111111", "positions_angstrom": [[8.319, 8.809, 10.231], [10.096, 2.97, 6.329], [2.103, 0.344, 11.48], [10.276, 7.886, 8.452], [8.275, 9.634, 7.809], [0.673, 5.413, 7.571], [8.596, 5.398, 10.291], [6.567, 9.819, 5.664], [1.253, 6.376, 10.009], [0.938, 1.068, 12.362], [7.968, 6.648, 6.678], [5.823, 9.211, 14.39], [10.433, 0.871, 7.874], [6.603, 4.826, 8.67], [6.279, 8.014, 13.392], [10.237, 1.318, 6.319], [4.208, 9.908, 17.723], [9.023, 4.876, 13.112], [7.973, 3.701, 12.417], [1.892, 5.169, 10.979], [8.426, 7.992, 5.822], [3.236, 1.44, 11.109], [7.185, 2.907, 15.216], [3.906, 7.888, 8.228], [3.244, 6.397, 11.368], [9.047, 0.356, 5.695], [1.273, 0.52, 8.705], [5.052, 3.951, 6.849], [8.095, 9.594, 6.196], [8.754, 8.41, 8.761], [6.722, 4.321, 11.558], [4.576, 7.231, 10.979], [3.086, 2.546, 9.914], [2.573, 0.771, 6.165], [4.541, 2.48, 7.299], [5.128, 10.182, 6.329], [2.718, 9.574, 12.256], [10.278, 0.286, 13.184], [8.876, 8.779, 11.74], [10.126, 7.815, 11.824], [6.952, 5.274, 10.217], [4.997, 8.03, 12.375], [0.175, 4.872, 13.554], [3.004, 4.06, 10.485], [1.301, 5.533, 12.538], [2.347, 10.496, 7.6], [7.728, 8.187, 12.736], [4.578, 6.407, 8.079], [9.583, 4.058, 10.274], [0.574, 4.138, 10.786], [5.972, 6.515, 10.569], [8.878, 2.974, 11.282], [7.896, 7.128, 8.247], [5.435, 1.147, 7.011], [3.135, 2.264, 6.503], [9.962, 4.317, 7.291], [9.113, 10.328, 12.162], [4.354, 2.448, 8.906], [2.32, 7.533, 7.989], [6.473, 6.124, 6.321], [8.878, 5.3, 6.568], [1.109, 0.936, 5.484], [4.182, 8.292, 9.79], [0.96, 6.769, 8.465], [9.624, 3.639, 8.738], [4.681, 8.892, 7.214], [5.628, 5.337, 7.472], [1.763, 2.044, 9.122], [3.78, 10.468, 5.405], [0.48, 9.406, 13.754], [0.126, 6.01, 14.746], [1.348, 10.206, 10.109], [5.637, 6.123, 21.338], [6.892, 2.621, 22.92], [3.134, 4.377, 17.761], [5.54, 2.516, 19.207], [8.36, 6.125, 21.525], [5.638, 2.622, 21.338], [5.6, 0.872, 23.295], [0.041, 9.566, 15.716], [5.598, 7.878, 23.294], [8.547, 3.644, 15.829], [9.604, 2.592, 17.723], [7.672, 6.096, 16.528], [0.345, 4.374, 23.286], [9.477, 7.873, 21.813], [4.825, 5.696, 17.569], [7.583, 6.497, 18.946], [1.694, 2.93, 17.219], [2.886, 1.034, 17.11], [8.478, 7.808, 17.692], [6.894, 9.62, 22.92], [4.425, 0.872, 19.804], [3.113, 2.624, 21.534], [5.641, 9.618, 21.336], [9.475, 4.373, 21.812], [0.346, 0.873, 23.287], [4.754, 7.811, 19.527], [8.362, 9.622, 21.526], [4.42, 4.317, 19.69], [1.698, 0.771, 18.812], [4.224, 7.876, 21.824], [9.635, 9.758, 17.647], [8.042, 7.871, 23.343], [2.787, 4.373, 23.346], [1.771, 8.128, 19.266], [5.599, 4.376, 23.295], [9.682, 4.355, 19.617], [8.04, 4.373, 23.338], [1.637, 9.622, 22.92], [6.87, 3.991, 18.721], [0.345, 7.873, 23.287], [4.243, 2.53, 17.636], [2.201, 6.231, 17.69], [5.767, 5.937, 19.255], [3.883, 10.748, 15.418], [0.55, 2.662, 19.144], [0.388, 6.117, 21.33], [2.41, 7.546, 13.867], [1.638, 6.121, 22.918], [6.894, 6.123, 22.92], [1.464, 8.451, 16.421], [6.781, 0.95, 18.882], [5.964, 3.918, 15.413], [9.476, 0.874, 21.814], [3.11, 9.626, 21.534], [2.786, 0.874, 23.349], [3.111, 6.125, 21.532], [0.385, 2.621, 21.332], [8.041, 0.872, 23.341], [4.226, 0.874, 21.825], [9.764, 0.906, 19.75], [8.55, 4.59, 17.81], [0.484, 9.66, 19.268], [5.562, 9.76, 19.195], [4.227, 4.376, 21.823], [1.728, 4.379, 19.324], [2.058, 6.627, 15.588], [1.179, 0.722, 16.112], [0.387, 9.618, 21.332], [8.358, 2.622, 21.526], [1.639, 2.623, 22.918], [2.785, 7.873, 23.347], [0.75, 6.272, 19.192], [8.974, 8.181, 15.669], [3.303, 8.009, 17.857], [5.784, 10.313, 16.083], [6.442, 6.619, 14.185], [3.667, 9.074, 14.22], [5.167, 5.701, 15.61], [9.702, 0.92, 14.566], [0.582, 3.47, 14.164], [6.832, 9.08, 17.663], [8.553, 0.919, 18.145], [6.952, 1.437, 15.921], [7.473, 2.745, 13.595], [8.49, 6.444, 14.798], [3.189, 4.952, 15.698], [9.69, 7.953, 19.592], [3.949, 7.601, 15.814], [1.533, 7.81, 12.168], [9.969, 6.145, 17.663], [0.049, 2.451, 15.744]]}, "run_times": ["melt and quench of 2 cells with the learned potential PET-MAD, 64 runs (163 atoms): 2,967 to 6,470 s each on 4 vCPUs (AMD EPYC, Intel Xeon).", "r²SCAN relaxation, 128 runs (163 atoms): 99 to 826 s each on 16 vCPUs (AMD EPYC, Intel Xeon).", "HSE06 single point, 4 runs (163 atoms): 669 to 952 s each on 16 vCPUs (Intel Xeon)."]}